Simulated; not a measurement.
{"formula": "LuCrO3", "space_group": "Pnma", "property": "Bader charges", "method": {"name": "r²SCAN+U (U = 1 eV on Cr), with Bader's analysis of the density", "program": "our DFT code", "known_error": "In our tests on over 100 crystals, our DFT code's and VASP's mean charges of an element differed by 0.01 e in the median, and by about 0.3 e at most, in perchlorates, where our DFT code's match a calculation with all the electrons."}, "notes": ["A Bader charge is not an oxidation state: in a salt it's usually smaller, and in an alloy it also counts how the atoms share the space.", "Our own script averages the atoms' charges, and gives any maximum of the density on a bond between two like atoms of a non-metal or metalloid to those atoms.", "The remaining notes are on the crystal's structure and ground state.", "In our tests on oxides, the gap in r²SCAN with a U missed measured ones by 0.5 eV on average, and was about as often too wide as too narrow.", "r²SCAN+U can choose the wrong magnetic order, or give one to a crystal that really has none."], "structure": {"cell": {"a": 5.502, "b": 7.485, "c": 5.167}, "sites": [["Lu", "4c", 0.0716, 0.25, 0.479], ["Cr", "4a", 0, 0, 0], ["O", "4c", 0.4566, 0.25, 0.6185], ["O", "8d", 0.1952, 0.5597, 0.6893]], "relaxed_in": "r²SCAN+U (U = 1 eV on Cr)", "starting_structure": "a calculated one from the Materials Project"}, "values": {"mean_charges_e": {"Lu": 2.21, "Cr": 1.85, "O": -1.35}, "mean_basin_volumes_Å3": {"Lu": 11.4, "Cr": 7.4, "O": 11.5}}, "ground_state": {"method": "r²SCAN+U", "program": "our DFT code", "energy_above_hull_meV_per_atom": 0, "magnetic_order": "antiferromagnetic"}, "run_times": {"this_property": ["Our DFT code, r²SCAN+U single point with Bader charges (20 atoms, 200 k-points, spin-polarised): 47 s on 16 vCPUs (AMD EPYC)."]}}